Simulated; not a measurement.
{"formula": "C14H14CoN2O8", "space_group": "P-1", "property": "band gap and magnetic moments under pressure", "method": {"name": "r²SCAN+rVV10, from cells of slightly less and more volume with the shape and atoms relaxed, at 0 K", "program": "dft", "known_error": "In our tests of r²SCAN on nine mostly stiff crystals without moments, the gap's dE/d ln V was on average 1.0 eV from the measured one and its dE/dP 7 meV per GPa, though a soft crystal's error per GPa can be many times that, and those tests say nothing of a magnet's slopes."}, "notes": ["Its molecules, chains or layers are only weakly bound to one another, so the modulus, and any slope per GPa, is rough.", "The remaining notes are on the crystal's structure and ground state.", "Without a U, the gap in r²SCAN+rVV10 of a compound with moments on an open d shell can be several times too narrow.", "r²SCAN+rVV10 can choose the wrong magnetic order, or give one to a crystal that really has none."], "caution": "Some of these results are doubtful; see the notes after them.", "structure": {"cell": {"a": 5.237, "b": 6.962, "c": 9.707, "alpha": 88.4, "beta": 83.15, "gamma": 75.44}, "sites": [["N", "2i", 0.1347, 0.3206, 0.8308], ["H", "2i", 0.2468, 0.5357, 0.0933], ["H", "2i", 0.2788, 0.0094, 0.4349], ["H", "2i", 0.3565, 0.3908, 0.3224], ["H", "2i", 0.3803, 0.8152, 0.8454], ["H", "2i", 0.446, 0.3125, 0.5113], ["H", "2i", 0.5177, 0.1861, 0.7498], ["H", "2i", 0.4761, 0.197, 0.0152], ["Co", "1a", 0, 0, 0], ["C", "2i", 0.0316, 0.4681, 0.5699], ["C", "2i", 0.0552, 0.9374, 0.691], ["C", "2i", 0.0677, 0.0183, 0.4405], ["C", "2i", 0.1058, 0.5592, 0.1856], ["C", "2i", 0.1599, 0.4845, 0.3143], ["C", "2i", 0.2843, 0.3548, 0.5942], ["C", "2i", 0.3318, 0.2823, 0.7244], ["O", "2i", 0.1033, 0.0117, 0.1988], ["O", "2i", 0.1749, 0.2317, 0.9515], ["O", "2i", 0.3009, 0.8609, 0.6857], ["O", "2i", 0.3609, 0.7941, 0.9475]], "relaxed_in": "r²SCAN+rVV10", "starting_structure": "a measured one from the Crystallography Open Database"}, "values": {"gap_slope_with_pressure_meV_per_GPa": -10.7, "gap_slope_with_log_volume_eV": 0.2, "least_direct_gap_slope_with_log_volume_eV": 0.2, "log_moment_slope_with_log_volume": -0.02, "hydrostatic_bulk_modulus_GPa": 18.6}, "ground_state": {"method": "r²SCAN+rVV10", "program": "dft", "energy_above_hull_meV_per_atom": 268, "band_gap_eV": 0.93, "magnetic_order": "antiferromagnetic"}, "notes_on_the_results": {"notes": ["With 2% less and more volume (steps of 0.02 in ln V), and the shape and atoms relaxed, in the same magnetic order, the pressure changes by +0.41 and −0.33 GPa, which is a bulk modulus of 18.6 GPa. Each 1% of volume changes a by 0.32%, b by 0.77% and c by 0.02%, and the angles too.", "The r²SCAN+rVV10 gap changes by −3 meV when squeezed and by +4 meV when stretched, so dE/d ln V is 0.20 eV and dE/dP is −10.7 meV per GPa.", "The least direct gap changes by −4 meV when squeezed and by +5 meV when stretched, so its dE/d ln V is 0.20 eV and its dE/dP is −10.9 meV per GPa.", "The integral of the spin density's size, which is 0.08 μB per atom, changes by +0.05% when squeezed and by −0.05% when stretched, so d ln m/d ln V is −0.02.", "A slope of under 1 eV in the volume is within the method's error, so even its sign is unsure.", "The remaining notes are on the crystal's structure and ground state.", "Its volume ends 6% smaller than in the measured structure from which it began. The calculation leaves out thermal and zero-point expansion."]}, "run_times": {"this_property": ["r²SCAN+rVV10 relaxation in a fixed cell, 11 runs (78 atoms, 72 k-points, spin-polarised): from 1.7 min (4 steps) to 3.4 min (7 steps) on 16 vCPUs (AMD EPYC), summing to 28 min.", "r²SCAN+rVV10 single point with band energies, 3 runs (78 atoms, 72 k-points, spin-polarised): from 88 s (bands at 58 k-points) to 1.8 min (bands at 66 k-points) on 16 vCPUs (AMD EPYC), summing to 5.0 min.", "Together these used 8.8 vCPU-hours."]}}